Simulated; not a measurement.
{"formula": "ZrP2S6", "space_group": "P4_2/m", "property": "lattice thermal conductivity", "of": {"temperature_K": 600}, "method": {"name": "the phonons' Boltzmann equation with three-phonon, four-phonon and isotope scattering, and wave-like tunnelling between branches, on forces from r²SCAN", "program": "The DFT code, phono3py 4.13 and FourPhonon 1.3, with our own scripts for the force constants", "known_error": "In our test of r²SCAN near 300 K on 7 crystals with such strongly damped phonons, it was typically a factor of 1.4 from the measured value, and mostly too low."}, "notes": ["The crystal is taken as perfectly ordered, and any mixing of its elements on one kind of site, as in a solid solution, would usually lower the conductivity, and greatly if their masses differ widely.", "The conductivity is a mean over directions, for the perfect lattice as it is at 0 K, whether or not that survives to this temperature.", "The force constants were fitted to the forces in 78 randomly displaced supercells, with Born charges found by perturbation theory with r²SCAN.", "The strongest bonds set the cubic forces' share, which says little of a loosely held atom.", "The carriers' medians are weighted by the heat that each mode carries, and that of the free path needn't be the product of the other two. These medians follow whichever modes still carry the heat, so more scattering can raise them.", "Branches are counted from the lowest at each wavevector.", "The phonons' mesh has 405 wavevectors, and a listed mode's share of the heat is that of all its equivalent wavevectors together. The modes nearest Γ also stand for the longer waves that the mesh misses, so their shares, and those of the lowest frequencies, depend on the mesh. The four-phonon rates are sampled at random, so the lifetime and share of a mode that is scattered mostly that way can be far off.", "Tunnelling between branches is in the conductivity, and is left out of the shares of the heat and of the medians.", "The grains' walls are taken to scatter every phonon. The values by axis within one grain have the bulk crystal's tunnelling.", "An element's sites are numbered in the order in which the structure lists them.", "Wavevectors q are in the reciprocal axes of the conventional cell.", "The remaining notes are on the crystal's structure and ground state.", "The gap in r²SCAN is typically 20 to 30% too narrow, by our tests."], "caution": "Some of these results are doubtful; see the notes after them.", "structure": {"cell": {"a": 6.8, "c": 9.548}, "sites": [["Zr", "2e", 0, 0, 0.25], ["P", "4j", 0.0554, 0.3431, 0], ["S", "4j", 0.1807, 0.8405, 0], ["S", "8k", 0.207, 0.3066, 0.1791]], "relaxed_in": "r²SCAN", "starting_structure": "a calculated one from the Materials Project"}, "values": {"conductivity_W_per_m_K": 1.0, "conductivity_by_axis_W_per_m_K": {"a": 1.0, "b": 1.0, "c": 1.0}, "isotopically_pure_conductivity_W_per_m_K": 1.0, "conductivity_in_100_nm_grains_W_per_m_K": 0.82, "conductivity_by_axis_within_one_100_nm_grain_W_per_m_K": {"a": 0.79, "b": 0.79, "c": 0.9}, "frequency_below_which_heat_is_carried_in_100_nm_grains_cm-1": {"50%": 41, "90%": 160}, "percent_of_heat_by_the_lowest_three_branches_in_100_nm_grains": 77, "lattice_thermal_diffusivity_mm2_per_s": 0.63, "isochoric_heat_capacity_MJ_per_m3_K": 1.61, "heat_carriers": {"median_free_path_nm": 18, "median_speed_km_per_s": 2.3, "median_lifetime_ps": 7.3, "percent_of_heat_capacity_that_carries_half_the_heat": 0.55}, "frequency_below_which_heat_is_carried_cm-1": {"50%": 35, "90%": 104}, "percent_of_heat_by_frequency_cm-1": {"0 to 25": 31, "25 to 50": 42, "50 to 75": 14, "75 to 100": 4, "100 to 125": 1, "125 to 150": 1, "150 to 175": 1, "175 to 200": 1, "200 to 225": 1, "over 225": 4}, "percent_of_heat_by_branch": {"1": 29, "2": 23, "3": 30, "4": 2, "5": 2, "6": 2, "7 to 54": 12}, "modes_that_carry_the_most_heat": [{"branch": 3, "at": "q = (1/9, 0, 0)", "equivalent_wavevectors": 4, "frequency_cm-1": 22, "speed_km_per_s": 3.8, "lifetime_ps": 32, "percent_of_heat": 8.6}, {"branch": 3, "at": "q = (1/9, 1/9, 0)", "equivalent_wavevectors": 4, "frequency_cm-1": 25, "speed_km_per_s": 3.1, "lifetime_ps": 27, "percent_of_heat": 4.4}, {"branch": 1, "at": "q = (1/9, 0, 0)", "equivalent_wavevectors": 4, "frequency_cm-1": 8, "speed_km_per_s": 1.5, "lifetime_ps": 97, "percent_of_heat": 3.8}, {"branch": 2, "at": "q = (1/9, 0, 0)", "equivalent_wavevectors": 4, "frequency_cm-1": 13, "speed_km_per_s": 2.3, "lifetime_ps": 37, "percent_of_heat": 3.8}, {"branch": 2, "at": "q = (1/9, 0, 1/5)", "equivalent_wavevectors": 8, "frequency_cm-1": 25, "speed_km_per_s": 2.6, "lifetime_ps": 11, "percent_of_heat": 3.0}, {"branch": 3, "at": "q = (1/9, 0, 1/5)", "equivalent_wavevectors": 8, "frequency_cm-1": 44, "speed_km_per_s": 5.1, "lifetime_ps": 2.8, "percent_of_heat": 2.8}, {"branch": 1, "at": "q = (1/9, 0, 1/5)", "equivalent_wavevectors": 8, "frequency_cm-1": 19, "speed_km_per_s": 2.3, "lifetime_ps": 12, "percent_of_heat": 2.7}, {"branch": 2, "at": "q = (1/9, 1/9, 0)", "equivalent_wavevectors": 4, "frequency_cm-1": 21, "speed_km_per_s": 2.6, "lifetime_ps": 24, "percent_of_heat": 2.6}], "heat_capacity_weighted_anharmonic_linewidth_percent_of_frequency": 5.3, "cubic_forces_at_classical_thermal_displacements_percent_of_harmonic": 21, "four_phonon_percent_of_heat_carrying_phonons_scattering": 15, "tunnelling_percent_of_conductivity": 20}, "ground_state": {"method": "r²SCAN", "program": "dft", "energy_above_hull_meV_per_atom": 0, "magnetic_order": "none"}, "notes_on_the_results": {"notes": ["The conductivity would be 17% higher without four-phonon scattering, and unchanged in the relaxation-time approximation.", "Our own correction for the longest sound waves, which phono3py's mesh samples poorly, gives 12% of the conductivity.", "Tunnelling isn't calculated again for the mean values without four-phonon scattering, with one isotope of each element and in grains, but is held at 0.21 W/(m K).", "By the fitted force constants, the lowest optical mode at Γ is 58 cm⁻¹, with 80% of its kinetic energy on S (70% on S2) and 17% on Zr; and the lowest mode of the waves that double the cell, at X, is 33 cm⁻¹, moving the atoms mostly perpendicular to c, with 53% of its kinetic energy on S (31% on S2 and 23% on S1), 33% on Zr and 14% on P. Under 40 cm⁻¹ the fit can be off by tens of cm⁻¹, and can hide a weak instability.", "At 600 K its phonons are strongly damped. Heat then also shifts their frequencies, which is left out, and can change the value by a third or more.", "A separate calculation of its harmonic spectrum, by frozen waves, found no imaginary mode at its own wavevectors."]}, "run_times": {"this_property": ["Drawing of randomly displaced supercells: 2 s on 4 vCPUs (AMD EPYC).", "r²SCAN single point, 82 runs: from 9 s (54 atoms, 6 k-points) to 39 s (90 atoms, 2×2×2 k-mesh) on 16 vCPUs (AMD EPYC), summing to 23 min.", "r²SCAN DFPT permittivity and Born charges with their ground state (18 atoms, 36 k-points, further k-points of its own for the field's response): 35 s on 16 vCPUs (AMD EPYC).", "phono3py and FourPhonon, phonon Boltzmann transport with three-phonon scattering and randomly sampled four-phonon processes, after a fit of force constants to given forces (18 atoms, 405 three-phonon q-points): 5.1 min on 16 vCPUs (AMD EPYC).", "Together these used 7.6 vCPU-hours."]}}